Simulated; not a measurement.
{"formula": "CrNbSe4", "space_group": "P-6m2", "property": "orbital make-up of the electronic states", "method": {"name": "r²SCAN+rVV10, with Löwdin's projections of the states", "program": "our DFT code", "known_error": "In our tests on 61 crystals, our DFT code and VASP agreed within 0.05 eV on a centre and 1 point on a share nine times in ten, but another choice of orbitals often changes a share by 10 to 60% of itself, and typically moves a centre by 0.1 eV, or by 0.3 for an early metal's d and 0.7 for a metal's p."}, "notes": ["Our DFT code projects the states on free atoms' orbitals, made orthogonal by Löwdin's method, and our own script averages over energy, so counts and shares are approximate.", "A shell's centre is the mean energy of the middle 80% of its filled states, over all its element's atoms, and its marks are the means around their 10% and 90% points. Its count includes its share of the bonds, so a formally empty shell has one too.", "Energies are from the Fermi level, and states are counted down to −17 eV. A shell may have gaps between its marks, so its centre is a mean and needn't be a level. Weight in a distant band can pull a mark far out, and the centre too.", "Densities of states are of both spins, and are converged to about 5%, except beside narrow peaks and in dips. Those at the Fermi level are averaged over about 0.1 eV, so beside a steep edge they take in its tail.", "The rest of the states lies in shells that aren't named, such as most elements' outer s, or in no orbital, as between the atoms. Most metals' empty p shells aren't projected on, so their neighbours' counts and shares take in part of that weight.", "These states are calculated without spin–orbit coupling, which would split Se 4p.", "The remaining notes are on the crystal's structure and ground state.", "Without a U, r²SCAN+rVV10 can turn an insulating sulfide or selenide with moments into a metal, as r²SCAN did GaV₄S₈ in our tests, though most such metals had no gap in HSE06 either.", "r²SCAN+rVV10 can give a metal moments that are too large, or that the real one lacks, and can choose the wrong order."], "caution": "The crystal's structure or ground state is in some doubt; see the notes after the results.", "structure": {"cell": {"a": 3.419, "c": 12.787}, "sites": [["Cr", "1a", 0, 0, 0], ["Nb", "1d", "1/3", "2/3", 0.5], ["Se", "2g", 0, 0, 0.3682], ["Se", "2h", "1/3", "2/3", 0.12]], "relaxed_in": "r²SCAN+rVV10", "starting_structure": "a calculated one from the Open Quantum Materials Database"}, "values": {"filled_shells": {"Cr 3d": {"electrons_per_atom": 4.9, "centre_eV": -2.19, "lower_mark_eV": -5.2, "upper_mark_eV": -0.6}, "Nb 4d": {"electrons_per_atom": 4.1, "centre_eV": null, "lower_mark_eV": null, "upper_mark_eV": -0.4}, "Se 4p": {"electrons_per_atom": 4.3, "centre_eV": -2.84, "lower_mark_eV": -4.9, "upper_mark_eV": -0.9}}, "states_at_the_fermi_level_per_eV_per_atom": 0.29, "mean_states_per_eV_per_atom_in_ranges_from_the_fermi_level": {"−1.5 to 0 eV": 0.78, "−0.3 to 0 eV": 0.46, "0 to 0.3 eV": 0.36, "0 to 1.5 eV": 0.28}, "shares_at_the_fermi_level_percent": {"Se 4p": 43, "Cr 3d": 41, "Nb 4d": 12, "the rest": 4}, "states_at_the_fermi_level_per_eV_per_atom_of_its_element": {"Cr 3d": 0.73, "Nb 4d": 0.21, "Se 4p": 0.19}}, "ground_state": {"method": "r²SCAN+rVV10", "program": "our DFT code", "energy_above_hull_meV_per_atom": 112, "magnetic_order": "antiferromagnetic"}, "notes_on_the_results": {"notes": ["Part of Nb 4d lies far down, among the s bands, which pull its lower mark down to −8.0 eV, and can pull its centre too, which comes out at −2.70 eV, so neither is given as a value.", "Within 1.5 eV of the Fermi level the density of states, per eV and atom and averaged over about 0.1 eV, is highest (1.32) at −1.30 eV. It stays above half of that from −2.93 to −0.83 eV, which reaches beyond those 1.5 eV. Within 1.5 eV of the Fermi level it is lowest (0.054) at +1.10 eV.", "The remaining notes are on the crystal's structure and ground state.", "In its magnetic order, a distortion shifts atoms by up to 0.03 Å, which is averaged out in the structure that is given."]}, "run_times": {"this_property": ["Our DFT code, r²SCAN+rVV10 single point with density of states (24 atoms, 363 k-points, 2,166-point k-mesh for the density of states, spin-polarised): 46 min on 16 vCPUs (AMD EPYC)."]}}